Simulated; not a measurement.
{"reaction": "ZnH(OtBu) → Zn + tBuOH", "what": "Reductive elimination of H–OtBu from (tert-butoxo)hydridozinc, in the gas", "ligands": {"OtBu": "tert-butoxo"}, "about": "Each species is calculated as one uncharged molecule in vacuum, in its lowest form found, whatever its form in a real solid, liquid or vapour. Molecules are chosen to fill series, and some have never been made.", "series": ["Reductive elimination of H–OtBu from MH(OtBu), in the gas", "Reductive elimination of H–X from ZnHX, in the gas"], "method": {"program": "The DFT code, in Gaussian basis sets, with all electrons and scalar relativity (X2C).", "structures": "Shapes, conformers and spins were searched with the learned potential OrbMol-v2. The lowest few of each spin were then relaxed in PBE0-D3(BJ), which also gave the harmonic vibrations. That used x2c-TZVPPall on C and H, and the energies' basis on other atoms.", "energies": "Single points on those structures, each with a search for lower electronic states, in x2c-TZVPPall (quadruple zeta from K on) with added diffuse functions, and with no counterpoise correction. Open shells are unrestricted, and so is a singlet where that lowers it. Each species has the spin that is lowest in ωB97M-V, which is the main method. ωB97M(2) is a double hybrid.", "CCSD(T)": "On restricted Hartree–Fock orbitals, in x2c-TZVPPall, plus MP2's change on going to x2c-QZVPPall with added diffuse functions. Hf to Hg instead have cc-pwCVTZ-PP and cc-pwCVQZ-PP, with core potentials. The valence is correlated, with any shells just under it, and the rest is frozen. It isn't extrapolated to a complete basis.", "thermal_terms": "An ideal gas at 1 bar, of rigid rotors with PBE0-D3(BJ)'s unscaled harmonic vibrations. The entropy of modes under about 100 cm⁻¹ is damped by Grimme's formula. Only one conformer counts, so entropies and free energies of floppy molecules are rough. All the methods share these terms, and the spin–orbit shift.", "charges_and_bond_orders": "Intrinsic charges and spin populations come from the DFT code's own form of intrinsic atomic orbitals, and bond orders are Wiberg–Mayer indices in similar orbitals.", "spin_orbit_coupling": "Only degenerate radicals' first-order lowering is counted, from their PBE0 orbitals, or for a free atom from the DFT code's built-in PBE atom."}, "check_against_measurements": "This reaction counts as unchecked, as the check had too few cases like it. On 16 measured enthalpies of reductive elimination (of H2, CH4, SiH4 or a halogen, mostly from groups 13 and 14), ωB97M-V is off by a mean of 11 kJ/mol (3.7%), and passes the marks that were set beforehand.", "check_of_the_search": "Of 139 random reactions that were searched again, with 2.5 times the effort and other random starts, 0 of 263 species and 2 of 32 saddles came out over 4 kJ/mol lower. The largest fall in a barrier was 41 kJ/mol (13%). The reaction enthalpies moved by a mean of 0.1 kJ/mol (0.04%). That leaves out 1 whose repeat hadn't ended.", "products_less_reactants": {"enthalpy_at_298_K_kJ_per_mol": {"ωB97M-V": 25.0, "PBE0-D3(BJ)": 23.8, "r²SCAN-D4": 48.4, "ωB97M(2)": 33.5, "CCSD(T)": 41.7}, "agreement": "The 5 values agree on its sign. They span 25 kJ/mol, or 98% of ωB97M-V's.", "its_parts_kJ_per_mol": {"ωB97M-V electronic energy": 13.1, "spin–orbit shift": 0.0, "PBE0-D3(BJ) zero-point energy": 10.4, "heating to 298 K": 1.5}, "PBE0-D3(BJ)_entropy_at_298_K_J_per_mol_K": 110, "ωB97M-V_Gibbs_energy_at_1_bar_kJ_per_mol": {"298 K": -8, "500 K": -32, "700 K": -55}, "D3(BJ)_dispersion's_part_of_PBE0's_value_kJ_per_mol": 6.7}, "barrier": {"path": "One step, in the reactant's spin, in which a hydrogen moves from the centre to the ligand, which leaves. No other mechanism was searched, and one may be faster.", "search": "It's the lowest found in 24 tries with the learned potential OrbMol-v2, refined in PBE0-D3(BJ). Only the potential's own saddle, which lies close by, was followed downhill to both sides.", "check_against_measurements": "This reaction counts as unchecked, as the check had too few cases like it. A check on 9 measured activation energies (of β-hydride elimination from alkyls of B, Al and Ga, and of the decay of SiH4, Si2H6 and GeH4) missed its marks, as only 5 gave a saddle in PBE0. With ωB97M-V added for such saddles, 9 of the same cases give one, and ωB97M-V is off by a mean of 10 kJ/mol (6.3%), and most on Si2H6, whose saddle lies under its products. Its changes between like molecules are 83% off, and too few are clear for a verdict.", "from_the_separate_reactants_to_the_saddle_without_tunnelling": {"enthalpy_at_298_K_kJ_per_mol": {"ωB97M-V": 271.9, "PBE0-D3(BJ)": 255.2, "r²SCAN-D4": 248.4, "ωB97M(2)": 269.9, "CCSD(T)": 256.9}, "agreement": "The 5 values agree on its sign. They span 23 kJ/mol, or 9% of ωB97M-V's.", "its_parts_kJ_per_mol": {"ωB97M-V electronic energy": 279.7, "spin–orbit shift": 0.0, "PBE0-D3(BJ) zero-point energy": -8.9, "heating to 298 K": 1.0}, "PBE0-D3(BJ)_entropy_at_298_K_J_per_mol_K": 17, "ωB97M-V_Gibbs_energy_at_1_bar_kJ_per_mol": {"298 K": 267, "500 K": 264, "700 K": 261}, "D3(BJ)_dispersion's_part_of_PBE0's_value_kJ_per_mol": 0.8}, "saddle_in_PBE0-D3(BJ)": {"imaginary_wavenumber_cm⁻¹": 1094, "breaking": [{"bond": "Zn–H", "length_Å": 1.613, "order": 0.65}, {"bond": "Zn–O", "length_Å": 1.928, "order": 0.35}], "forming": [{"bond": "O–H", "length_Å": 1.665, "order": 0.32}], "moving_hydrogen's_intrinsic_charge_e": -0.07, "centre's_intrinsic_charge_e": 0.72, "atoms_Å": "Zn 0.000 0.000 0.000; H 0.908 -1.286 -0.353; C 1.577 -0.652 3.566; C 1.646 -1.604 2.375; C 0.793 -2.840 2.636; C 3.092 -1.999 2.104; O 1.148 -0.913 1.251; H 0.544 -0.354 3.751; H 2.167 0.244 3.366; H 1.966 -1.133 4.467; H 1.153 -3.394 3.505; H 0.819 -3.503 1.769; H -0.245 -2.551 2.815; H 3.144 -2.659 1.235; H 3.525 -2.521 2.960; H 3.691 -1.111 1.896"}}, "rates": {"method": "Transition-state theory for this one path, with no tunnelling or recrossing. It's capped where the step or its reverse would outrun the collisions of hard spheres 5 Å across. It's the forward rate alone, in the high-pressure limit, so a small molecule at a reactor's pressure can be far slower, and a surface far faster. The rates aren't checked against measurements, and an error of 10 kJ/mol changes one 8-fold at 300 °C. The methods share their entropies, whose error can be tenfold too, and isn't in the spread.", "200 °C": {"log10_of_the_rate_per_s": {"ωB97M-V": -16.2, "PBE0-D3(BJ)": -14.3, "r²SCAN-D4": -13.6, "ωB97M(2)": -16.0, "CCSD(T)": -14.5}, "spread_across_methods_in_powers_of_ten": 2.6, "in_ωB97M-V": {"set_by": "the saddle", "ΔH_kJ_per_mol": 271, "log10_of_the_prefactor_of_exp(−ΔH/RT)_per_s": 13.8}}, "300 °C": {"log10_of_the_rate_per_s": {"ωB97M-V": -10.9, "PBE0-D3(BJ)": -9.4, "r²SCAN-D4": -8.8, "ωB97M(2)": -10.7, "CCSD(T)": -9.5}, "spread_across_methods_in_powers_of_ten": 2.1, "in_ωB97M-V": {"set_by": "the saddle", "ΔH_kJ_per_mol": 271, "log10_of_the_prefactor_of_exp(−ΔH/RT)_per_s": 13.8}}, "400 °C": {"log10_of_the_rate_per_s": {"ωB97M-V": -7.2, "PBE0-D3(BJ)": -5.9, "r²SCAN-D4": -5.3, "ωB97M(2)": -7.0, "CCSD(T)": -6.0}, "spread_across_methods_in_powers_of_ten": 1.8, "in_ωB97M-V": {"set_by": "the saddle", "ΔH_kJ_per_mol": 271, "log10_of_the_prefactor_of_exp(−ΔH/RT)_per_s": 13.8}}}, "species": [{"species": "ZnH(OtBu)", "name": "(tert-butoxo)hydridozinc", "formula": "C4H10OZn", "spin": "singlet", "starts_relaxed": {"by the learned potential": 32, "by DFT, until clearly higher": 2}, "in_PBE0-D3(BJ)": {"bonds_to_the_centre": [{"ligand": "H", "count": 1, "distances_Å": {"Zn–H": 1.497}, "bond_order": 0.67, "relaxed_force_constant_N_per_m": 242, "ligand's_intrinsic_charge_e": -0.44}, {"ligand": "OtBu", "count": 1, "distances_Å": {"Zn–O": 1.764}, "bond_order": 0.38, "relaxed_force_constant_N_per_m": 342, "ligand's_intrinsic_charge_e": -0.75}], "angles_degrees": {"H–Zn–O": [175]}, "centre's_charge_e": {"intrinsic": 1.2, "Bader": 0.94}, "dipole_moment_D": 0.95, "highest_filled_level_eV": -7.31, "orbital_gap_eV": 6.85, "zero_point_energy_kJ_per_mol": 345.8, "entropy_at_298_K_J_per_mol_K": 374, "strongest_harmonic_infrared_bands_[cm⁻¹,km/mol]": [[497, 68], [1018, 115], [1230, 145], [2038, 108], [3104, 75]], "atoms_Å": "Zn 0.000 0.000 0.000; H -0.261 -0.152 -1.466; C 0.843 0.209 3.991; C 0.759 -0.566 2.682; C -0.189 -1.750 2.837; C 2.144 -1.057 2.277; O 0.258 0.328 1.714; H -0.146 0.577 4.269; H 1.506 1.067 3.873; H 1.223 -0.418 4.800; H 0.144 -2.434 3.621; H -0.249 -2.318 1.903; H -1.190 -1.396 3.088; H 2.091 -1.624 1.341; H 2.580 -1.710 3.036; H 2.812 -0.207 2.126"}}, {"species": "Zn", "name": "zinc atom", "formula": "Zn", "spin": "singlet", "spins_tried": ["singlet", "triplet"], "in_PBE0-D3(BJ)": {"dipole_moment_D": 0.0, "highest_filled_level_eV": -6.69, "orbital_gap_eV": 6.14, "zero_point_energy_kJ_per_mol": 0.0, "entropy_at_298_K_J_per_mol_K": 161, "atoms_Å": "Zn 0.000 0.000 0.000"}}, {"species": "tBuOH", "name": "tert-butanol", "formula": "C4H10O", "smiles": "CC(C)(C)O", "spin": "singlet"}], "run_times": ["search over shapes, conformers and spins, with the learned potential OrbMol-v2, 2 runs (15 to 16 atoms): 28 to 76 s each on 4 vCPUs (AMD EPYC).", "PBE0-D3(BJ) relaxations and vibrations, in the DFT code (16 atoms): 127 s on 8 vCPUs (AMD EPYC).", "single points in four functionals, with PBE0's charges and bond orders, in the DFT code, 2 runs (16 atoms): 87 to 209 s each on 8 vCPUs (AMD EPYC).", "PBE0-D3(BJ) relaxations and vibrations, in the DFT code, 2 runs (1 to 15 atoms): 7 to 30 s each on 4 vCPUs (AMD EPYC).", "single points in four functionals, with PBE0's charges and bond orders, in the DFT code, 2 runs (1 to 15 atoms): 11 to 38 s each on 4 vCPUs (AMD EPYC).", "CCSD(T) in a triple-zeta basis, and MP2 in a quadruple-zeta one, in the DFT code, 3 runs (15 to 16 atoms): 28 to 254 s each on 16 vCPUs (AMD EPYC).", "CCSD(T) in a triple-zeta basis, and MP2 in a quadruple-zeta one, in the DFT code (1 atoms): 3 s on 4 vCPUs (AMD EPYC).", "search for the saddle point, with the learned potential OrbMol-v2 (16 atoms): 95 s on 4 vCPUs (Intel Xeon).", "PBE0-D3(BJ) saddle search and vibrations, in the DFT code (16 atoms): 132 s on 8 vCPUs (AMD EPYC)."]}